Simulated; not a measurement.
{"formula": "Rb2MgNiF6", "space_group": "P4/mmm", "property": "magnetic ordering temperature, exchange couplings and magnons", "method": {"name": "r²SCAN+U (U = 2.4 eV on Ni) fit to collinear orders' energies, with a classical Monte Carlo", "program": "The DFT code and UppASD 6.0.2", "known_error": "On oxides and fluorides with a U it was mostly too low, and came within a quarter of the measured ordering temperature for 7 of 9 in our first test but only 1 of 11 in a second, where it gave 0.1 to 2 times the measured one, and it was far too high for a ferromagnetic iodide."}, "notes": ["The couplings are from the energies of collinear orders, with the relaxed crystal held. 16 runs were made, in cells of up to 40 atoms. The k-meshes have 16 to 36 points.", "The magnons are from linear spin-wave theory without anisotropy.", "The Curie–Weiss temperature is much rougher than an ordering temperature, and can have the wrong sign where couplings compete.", "A coupling's neighbours are the number of such pairs that an atom of its first site has, on average.", "With the same couplings, quantum spins S would have mean-field and Curie–Weiss temperatures (S + 1)/S times as large as these classical ones.", "With a U the couplings and magnons may still be too strong. Classical spins order too low, which can hide that in the temperature.", "The remaining notes are on the crystal's structure and ground state.", "In our tests on five chlorides and bromides, the gap in r²SCAN with a U was up to 1.5 eV too narrow. We have tested no fluoride, whose gap may be several eV too narrow.", "r²SCAN+U can choose the wrong magnetic order, or give one to a crystal that really has none."], "caution": "Some of these results are doubtful; see the notes after them.", "values": {"neel_temperature_K": null, "mean_field_temperature_K": 84, "curie_weiss_temperature_K": -85, "model_keeps_the_order": true, "magnon_bandwidth_meV": 22, "fastest_magnon_speed_km_per_s": 13, "slowest_magnon_speed_km_per_s": 1.6, "mean_spins_with_what_they_induce_μB": {"Ni": 2.0}, "chief_couplings": [{"pair": "Ni–Ni", "distance_Å": 4.07, "neighbours": 2, "spins": "opposed", "J_meV": -10.8}, {"pair": "Ni–Ni", "distance_Å": 5.75, "neighbours": 4, "spins": "opposed", "J_meV": -0.09}, {"pair": "Ni–Ni", "distance_Å": 7.05, "neighbours": 8, "spins": "parallel", "J_meV": 0.0}, {"pair": "Ni–Ni", "distance_Å": 8.14, "neighbours": 2, "spins": "parallel", "J_meV": -0.05}, {"pair": "Ni–Ni", "distance_Å": 8.14, "neighbours": 4, "spins": "parallel", "J_meV": 0.0}]}, "structure": {"cell": {"a": 5.749, "c": 4.072}, "sites": [["Rb", "2e", 0, 0.5, 0.5], ["Mg", "1a", 0, 0, 0], ["Ni", "1c", 0.5, 0.5, 0], ["F", "1b", 0, 0, 0.5], ["F", "1d", 0.5, 0.5, 0.5], ["F", "4j", 0.2486, 0.2486, 0]], "relaxed_in": "r²SCAN+U (U = 2.4 eV on Ni)", "starting_structure": "a calculated one, made by putting other elements into a structure from the Materials Project or the Crystallography Open Database and relaxing it with the learned potential PET-OMat"}, "ground_state": {"method": "r²SCAN+U", "program": "dft", "energy_above_hull_meV_per_atom": 1, "magnetic_order": "antiferromagnetic"}, "notes_on_the_results": {"notes": ["They are fitted to E = −Σ J e·e over pairs of unit vectors, so a positive J favours parallel spins. There are 5 couplings, out to 8.1 Å, which take in those of longer bonds. The fit misses the energies by 0.00 meV per spin, where those energies span 22 meV per spin.", "All of one atom's couplings add up to: Ni +21.7 meV. In such a sum each counts as positive where it favours this order. In the model, parallel spins lie 22 meV per spin above this order, with the structure held.", "In the model this order is stable against every small turn, so no spiral, canting or other order lies lower.", "In a classical Monte Carlo (UppASD) it orders at 14 K, against 84 K in mean field. Its couplings of over a twentieth of the strongest join the spins only into chains. The Monte Carlo's figure then rests on what little holds the order together, and on the shape of the sample that was simulated, so it isn't given as a value. Whether and where the real crystal orders would also depend on quantum fluctuations and on the anisotropy, which is left out."]}, "run_times": {"this_property": ["r²SCAN+U single point, 16 runs (spin-polarised): from 16 s (20 atoms, 32 k-points) to 59 s (40 atoms, 16 k-points) on 4 vCPUs (Intel Xeon), summing to 8.9 min.", "UppASD, classical Heisenberg Monte Carlo temperature scan with the model's ground state and spin waves (2 spins and 20 couplings per cell, supercells of some thousands of spins): 34 s on 16 vCPUs (AMD EPYC).", "Together these used 45 vCPU-minutes."]}}